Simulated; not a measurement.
{"formula": "Sm4Fe3B6", "space_group": "C2/m", "property": "electric field gradients and quadrupole couplings", "method": {"name": "r²SCAN", "program": "our DFT code", "known_error": "In our tests on 74 crystals, none a known magnet or with a U, 83 quadrupole couplings lay typically 10% from the measured ones, but small ones can be far off, and in four salts with nearly degenerate d orbitals Fe's Mössbauer splittings were mostly 1.6 to 3 times too large."}, "notes": ["The gradients are for atoms at rest. Vzz is the tensor's principal value of largest size. A coupling is the size of eQVzz/h, for the isotope's tabulated quadrupole moment Q (Stone, IAEA, INDC(NDS)-0833, 2021). A site's number counts its element's sites in the structure's order.", "The gradients are those of the magnetic state, whose order, uneven filling of the orbitals or slight distortion can give a site a gradient or an asymmetry that the structure's symmetry forbids. Where it makes a site's atoms differ, the largest is given. An NQR line leaves out the hyperfine field of that order, which would split it.", "In our tests on five metals of lanthanides with 4f in the core, each relaxed in both codes, our DFT code's and VASP's gradients at atoms other than the lanthanide and Pt differed by up to a quarter, and small ones and their asymmetries by more.", "Any hyperfine field from the 4f moments of Sm is left out.", "The remaining notes are on the crystal's structure and ground state.", "Sm is calculated as trivalent, with its 4f electrons held in the core, so their moment and levels are left out. Its PAW file is pslibrary's, regenerated with an added f projector that was set by agreement with VASP.", "r²SCAN puts the magnetic metals Cr, Fe and Co too low in energy beside many of their compounds, so one that has been made can seem unstable, most of all where that element is among its competing phases.", "r²SCAN can give a metal moments that are too large, or that the real one lacks, and can choose the wrong order."], "caution": "Some of these results are doubtful; see the notes after them.", "structure": {"cell": {"a": 9.33, "b": 5.377, "c": 7.767, "beta": 106.27}, "sites": [["Sm", "4i", 0.2298, 0, 0.7711], ["Sm", "4i", 0.4384, 0, 0.2301], ["Fe", "2a", 0, 0, 0], ["Fe", "4i", 0.126, 0, 0.3366], ["B", "4h", 0, 0.1675, 0.5], ["B", "8j", 0.1672, 0.3337, 0.5011]], "relaxed_in": "r²SCAN", "starting_structure": "a calculated one from the Materials Project"}, "values": {"sites": {"Sm1": {"Vzz_1e21_V_per_m2": null}, "Sm2": {"Vzz_1e21_V_per_m2": null}, "Fe1": {"Vzz_1e21_V_per_m2": -9.37, "asymmetry": 0.2}, "Fe2": {"Vzz_1e21_V_per_m2": 1.72, "asymmetry": 0.14}, "B1": {"Vzz_1e21_V_per_m2": 0.46, "asymmetry": 0.05, "Vzz_axis": "at 89° to its shortest bond (to B)", "isotope": "11B", "quadrupole_coupling_size_MHz": 0.455, "highest_NQR_line_MHz": 0.228}, "B2": {"Vzz_1e21_V_per_m2": 0.5, "asymmetry": 0.14, "Vzz_axis": "at 84° to its shortest bond (to B)", "isotope": "11B", "quadrupole_coupling_size_MHz": 0.492, "highest_NQR_line_MHz": 0.247}}}, "ground_state": {"method": "r²SCAN", "program": "our DFT code", "energy_above_hull_meV_per_atom": 79, "magnetic_order_without_4f_moments": "antiferromagnetic"}, "notes_on_the_results": {"notes": ["In 10²¹ V/m², Vzz comes out as −11.3 (asymmetry 0.17) at Sm1 and −10.5 (asymmetry 0.63) at Sm2. That isn't given as a value, since the 4f electrons are frozen as a round shell, which leaves out their own gradient.", "By Löwdin's projections, B1's p orbital along the axis of Vzz holds 0.88 electrons, and the two across it 0.86 each on average; B2's p orbital along the axis of Vzz holds 0.88 electrons, and the two across it 0.86 each on average. These counts move charge from anions to cations, so they compare only between sites with like neighbours, and to about 0.03 electron. In our tests an imbalance of under 0.2 electron followed the gradient poorly.", "At Fe1 and Fe2, a coarser mesh of k-points may change the gradient by up to a quarter, or by 0.04 × 10²¹ V/m² where it is small.", "The remaining notes are on the crystal's structure and ground state.", "The crystal's relaxation began in space group R-3m with 13 atoms in the primitive cell, and didn't keep that symmetry."]}, "run_times": {"this_property": ["Our DFT code, r²SCAN single point with electric field gradients, 2 runs (26 atoms, spin-polarised): 32 s (144 k-points) and 78 s (288 k-points) on 16 vCPUs (AMD EPYC).", "Our DFT code, r²SCAN single point (26 atoms, 240 k-points, spin-polarised): 71 s on 16 vCPUs (AMD EPYC).", "Together these used 48 vCPU-minutes."]}}